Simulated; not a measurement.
{"title": "On bare bixbyite In₂O₃(111), WCl₆ converts the oxide: one In atom leaves with Cl ligands, and the rest of the reagent stays", "sort": "conversion", "process": "A model of a step in thermal atomic layer etching. Materials and reagents are varied systematically, so this pair needn't be a known or workable etch.", "surface": "bare bixbyite In₂O₃(111). The reacting atom is one of the top In atoms, chosen for its low coordination. It starts with 5 O as neighbours.", "notation": "Each energy is that of its equation's right side less the left, so it's negative where energy is released. What isn't in square brackets is a gas.", "series": [{"series": "On oxides, WCl₆ converts the oxide: a metal atom leaves with Cl ligands, and the rest of the reagent stays", "what_changes": "the surface", "here": "bare bixbyite In₂O₃(111)"}, {"series": "On the (111) face of a bixbyite oxide, WCl₆ converts the oxide: a metal atom leaves with Cl ligands, and the rest of the reagent stays", "what_changes": "the compound", "here": "In₂O₃"}, {"series": "On bare bixbyite In₂O₃(111), a reagent converts the oxide: one In atom leaves with Cl ligands, and the rest of the reagent stays", "what_changes": "the reagent", "here": "WCl₆"}], "method": {"slab": "The slab was cut from the bulk crystal, with 3 trilayers, of which the lowest is held. Its back is bare and relaxed. For this record DFT relaxed all but the 40 held atoms of the slab's 120 (In₄₈O₇₂), in a periodic cell of 14.32 by 14.32 Å at 120° (1.78 nm²) that is 27.5 Å high.", "dft": "Plane-wave PAW DFT in our DFT code, with a cutoff of 570 eV (around which the plane waves fade out), the Γ point alone, Gaussian smearing of 0.02 eV and a dipole correction. Each gas is one molecule in a box, at the same cutoff. Structures were converged on r²SCAN+rVV10's own forces, to 0.03 eV/Å unless a doubt says otherwise, by our optimiser, in which a learned potential only chooses the next point. Each energy is then a single point with a search for lower electronic states, magnetic ones included. The values in HSE06-D3(BJ), rev-vdW-DF2, RPBE and ωB97M-V are such single points on r²SCAN+rVV10's structures, and not those methods' own minima or saddles. RPBE has no dispersion term, so can put a state that dispersion binds, as it does a large adsorbed molecule, far too high.", "search": "Each changed surface was searched with the potential PET-MAD-S 1.6, learned from r²SCAN without spin, with D3(BJ) added, in 432 relaxations from random starts, short hot dynamics, ligands placed anew and hops of anions. Only forms in which every ligand is whole and bonded to some metal atom or the new centre, and no other metal atom has moved by over 1.6 Å, were counted. Those counts include a deeper search, from new starts and with more moves of anions, for the surface with 1 W in place of its In atom, and 3 Cl adsorbed. Molecules' shapes and spins were searched with the learned potential OrbMol-v2. DFT relaxed the lowest one or few of each, and its own lowest is given. A lower form may exist."}, "known_errors": ["This sort of step hasn't been checked against measurements on surfaces.", "A search with twice the effort and another seed led DFT to a form of one of the changed surfaces over 0.1 eV lower in 11 of 46 repeated cases (by up to 1.33 eV). Those repeats were made without any deeper search. On halides, slabs with 1.5 to 2.1 times the atoms changed 12 cases' energies by 0.076 eV on average (2.1% of their mean size), and by at most 0.22. VASP, on the same structures and where it found the same total moments, changed 26 cases' energies by 0.035 eV on average (1.3% of their mean size), and by at most 0.18. A finer k-mesh changed 24 cases' energies by 0.007 eV on average (0.2% of their mean size), and by at most 0.08.", "With two or more ligands on the atom, one search alone can miss a far lower form. ", "Molecules and crystals passed our check of the changes between like cases, against measured or tabulated enthalpies, which include the vibrations that these energies lack. r²SCAN+rVV10's mean errors, with their shares of the enthalpies' mean size, were 0.17 eV (5%) for 19 sublimations of halides, 0.10 eV (9%) for 13 gaseous dimers and adducts, 0.31 eV (33%) for 9 gas reactions that each exchange two to four F for Cl (half of it from InF₃ alone) and 0.33 eV (35%) for 4 reactions that form gaseous acetylacetonates. In the first two groups its values mostly lie above the enthalpies. On r²SCAN+rVV10's structures the four shares were 4, 8, 50 and 52% in HSE06-D3(BJ); 11, 10, 39 and 46% in rev-vdW-DF2; 43, 42, 41 and 53% in RPBE; 4, 5, 35 and 24% in ωB97M-V.", "Energies are electronic ones, extrapolated to no smearing, with no zero-point, thermal or entropy terms and no spin–orbit coupling. They hold for this slab and coverage, and the slab's size wasn't varied for this case.", "These are differences between minima. No barrier was calculated, nor any decomposition of the ligands, and each gas is the one written molecule, though some would condense or form larger ones.", "A conversion counts from the free reagent and the bare surface, so it includes the binding of all that stays. The merely adsorbed reagent may lie far lower, so a negative value doesn't show that the oxide is etched."], "values": [{"quantity": "energy of the conversion", "definition": "[the starting surface] + WCl₆ → [the surface with 1 W in place of its In atom, and 3 Cl adsorbed] + InCl₃", "eV": {"r²SCAN+rVV10": -5.66, "HSE06-D3(BJ)": -6.03, "rev-vdW-DF2": -5.07, "RPBE": -4.79, "ωB97M-V": -6.47}, "agreement": "The 4 methods with dispersion agree on the sign, and span 1.40 eV, or 25% of r²SCAN+rVV10's value. RPBE, without dispersion, has the same sign as r²SCAN+rVV10."}], "notes": ["HSE06-D3(BJ)'s values are less sure, since the program warned of the surface with 1 W in place of its In atom, and 3 Cl adsorbed (dispersion reference change).", "D3's coefficients for W switch near these structures, by a step of about 0.12 eV for each such atom, so HSE06-D3(BJ)'s values, and any that build on them, are less sure."], "states": {"about": "All of these are r²SCAN+rVV10's, unless a key names another method. An atom's number is its place in the cell, and a bonded neighbour is any atom within about 1.3 times the sum of the covalent radii. A slab's gap and edges are those of the whole thin slab at its k-points, surface states and underside included, so they aren't the material's own. Where a molecule has no bound empty level, its LUMO is a state of its box. The dipole is the whole cell's, and is positive where its positive end is on top. Numbers differ from state to state. Positions are those of the reacting atom, its ligands and their bonded neighbours, or of the atoms around a vacancy, with the vacuum along +z.", "each": [{"state": "the starting surface", "formula": "In₄₈O₇₂", "bonded_neighbours_Å": {"In107": "O116 2.10, O78 2.13, O109 2.13, O110 2.15, O89 2.30"}, "bonds_that_tie_it_to_the_surface_Å": {"In107": [2.1, 2.13, 2.13, 2.15, 2.3]}, "bader_charges_e": {"In107": 1.91}, "gap_eV": {"r²SCAN+rVV10": 1.42, "HSE06-D3(BJ)": 2.39}, "band_edges_from_the_vacuum_eV": {"r²SCAN+rVV10": {"highest_filled": -6.51, "lowest_empty": -5.09}, "HSE06-D3(BJ)": {"highest_filled": -7.19, "lowest_empty": -4.8}}, "dipole_e_Å": 0.0, "positions_Å": "O78 5.51 3.12 10.99; O89 3.23 4.23 12.35; In107 5.17 3.21 13.09; O109 6.97 2.15 13.48; O110 5.53 5.29 13.48; O116 3.66 1.83 13.58"}, {"state": "WCl₆", "formula": "WCl₆", "bonded_neighbours_Å": {"W1": "Cl2 2.29, Cl6 2.29, Cl4 2.29, Cl7 2.29, Cl5 2.29, Cl3 2.29"}, "bader_charges_e": {"W1": 2.55, "Cl7": -0.42}}, {"state": "the surface with 1 W in place of its In atom, and 3 Cl adsorbed", "formula": "In₄₇WO₇₂Cl₃", "other_starts_relaxed_by_dft_lie_higher_by_eV": [0.0, 0.34, 0.34], "bonded_neighbours_Å": {"W120": "O115 1.78, O108 1.81, O78 1.84, O109 1.84, O89 2.22"}, "bonds_that_tie_it_to_the_surface_Å": {"W120": [1.78, 1.81, 1.84, 1.84, 2.22]}, "ligands'_bonds_to_metal_atoms_Å": ["Cl: Cl121–In101 2.65, Cl121–In107 2.70", "Cl: Cl122–In102 2.60, Cl122–In105 2.62", "Cl: Cl123–In99 2.55, Cl123–In103 2.80"], "bader_charges_e": {"W120": 3.0, "Cl121": -0.66, "Cl122": -0.63, "Cl123": -0.65, "sum over the ligands": -1.94}, "gap_eV": {"r²SCAN+rVV10": 1.39, "HSE06-D3(BJ)": 2.36}, "band_edges_from_the_vacuum_eV": {"r²SCAN+rVV10": {"highest_filled": -7.13, "lowest_empty": -5.74}, "HSE06-D3(BJ)": {"highest_filled": -7.87, "lowest_empty": -5.5}}, "dipole_e_Å": -0.77, "positions_Å": "O78 5.61 3.03 11.16; O89 3.41 4.07 12.18; In99 7.30 -0.19 12.95; In101 10.72 6.29 12.96; In102 3.44 6.15 12.92; In103 10.99 0.16 13.18; In105 1.77 2.93 13.11; In107 8.70 9.44 13.16; O108 6.92 2.58 13.49; O109 5.49 5.02 13.45; O115 4.17 2.09 13.64; W120 5.33 3.26 12.96; Cl121 10.43 8.18 14.79; Cl122 2.21 4.87 14.81; Cl123 8.91 -0.67 14.87"}, {"state": "InCl₃", "formula": "InCl₃", "bonded_neighbours_Å": {"In1": "Cl2 2.30, Cl3 2.30, Cl4 2.30"}, "bader_charges_e": {"In1": 1.62, "Cl2": -0.54, "Cl3": -0.54, "Cl4": -0.54}, "homo_lumo_gap_eV": {"r²SCAN+rVV10": 4.79, "HSE06-D3(BJ)": 5.73}, "positions_Å": "In1 7.91 8.01 7.95; Cl2 7.73 6.33 9.51; Cl3 6.33 9.67 7.86; Cl4 9.68 8.03 6.49"}]}, "run_times": ["r²SCAN+rVV10 relaxation in our DFT code, with the learned potential PET-MAD choosing the steps, 5 runs (120 to 123 atoms): 43 to 71 s each on 16 vCPUs (AMD EPYC).", "r²SCAN+rVV10 single point in our DFT code, with a search for lower electronic states, 5 runs (120 to 123 atoms): 70 to 149 s each on 16 vCPUs (AMD EPYC).", "search for low forms with the learned potential PET-MAD and D3(BJ), 3 runs (122 to 123 atoms): 946 to 2,700 s each on 16 vCPUs (AMD EPYC, Intel Xeon).", "search for low forms with the learned potential PET-MAD and D3(BJ), 2 runs (120 to 122 atoms): 1,525 to 2,192 s each on 32 vCPUs (AMD EPYC).", "rev-vdW-DF2 single point in our DFT code, with a search for lower electronic states, 2 runs (120 to 123 atoms): 56 to 136 s each on 16 vCPUs (AMD EPYC, Intel Xeon).", "RPBE single point in our DFT code, with a search for lower electronic states, 2 runs (120 to 123 atoms): 35 to 46 s each on 16 vCPUs (AMD EPYC).", "HSE06-D3(BJ) single point in our DFT code, with a search for lower electronic states (120 atoms): 15 s on one H100.", "ωB97M-V single point in our DFT code, with a search for lower electronic states, 2 runs (120 to 123 atoms): 31 to 35 s each on one H200.", "search for a molecule's low forms with the learned potential OrbMol-v2, 2 runs (4 to 7 atoms): 12 to 17 s each on 8 vCPUs (AMD EPYC, Intel Xeon).", "r²SCAN+rVV10 relaxation of a molecule in our DFT code, with the learned potential OrbMol-v2 choosing the steps, 2 runs (4 to 7 atoms): 16 to 18 s each on 16 vCPUs (AMD EPYC).", "r²SCAN+rVV10 single point of a molecule in our DFT code, with a search for lower electronic states, 2 runs (4 to 7 atoms): 28 to 52 s each on 8 vCPUs (AMD EPYC).", "rev-vdW-DF2 single point of a molecule in our DFT code, with a search for lower electronic states, 2 runs (4 to 7 atoms): 21 to 26 s each on 8 vCPUs (AMD EPYC).", "RPBE single point of a molecule in our DFT code, with a search for lower electronic states, 2 runs (4 to 7 atoms): 10 to 12 s each on 8 vCPUs (AMD EPYC).", "HSE06-D3(BJ) single point of a molecule in our DFT code, with a search for lower electronic states (7 atoms): 8 s on one H200.", "ωB97M-V single point of a molecule in our DFT code, with a search for lower electronic states (7 atoms): 18 s on one H200.", "HSE06-D3(BJ) single point in our DFT code, with a search for lower electronic states (123 atoms): 16 s on one H200.", "HSE06-D3(BJ) single point of a molecule in our DFT code, with a search for lower electronic states (4 atoms): 27 s on 8 vCPUs (AMD EPYC).", "ωB97M-V single point of a molecule in our DFT code, with a search for lower electronic states (4 atoms): 55 s on 8 vCPUs (AMD EPYC)."]}